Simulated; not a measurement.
{"material": "amorphous Al₂Sn₂O₇ on 3C-SiC", "family": "amorphous insulators on silicon, germanium and other cubic channels", "design": {"channel": "3C-SiC", "host": "Sn", "guest": "Al", "share": 0.5, "nitrogen": 0}, "what": "one cell of amorphous Al₂Sn₂O₇", "formula": "Al22Sn22O77", "method": "Quenched from the melt with the learned potential PET-MAD, which also gave the vibrations, and relaxed with its cell in r²SCAN (our DFT code). The gap with vibrations is from one snapshot, so its difference from the gap at rest is noisy. A gap is at Γ. It passes over one filled level for every 20 anions, and up to as many empty ones that are spread over fewer than ten atoms. The optical permittivity is from r²SCAN in VASP.", "check_against_measurements": {"summary": "This method failed its check, against internal photoemission from one group on 12 channels and photoemission from seven groups on silicon. Between channels, a change in the insulator's conduction edge over the channel's valence edge was 0.68 eV off (root mean square), where 0.5 was allowed and predicting no change gives 0.70. A change of insulator was 0.69 eV off for electrons, against 0.64, and 0.87 for holes, against 0.92. Without silica, both were about twice as far off as predicting no change. Against internal photoemission, the conduction edges of insulators other than silica lay 0.5 eV too low on silicon, on average, and 0.5 eV too high on germanium. Barriers for holes were 0.7 eV too high on average, and Al₂O₃'s and HfO₂'s on silicon 0.9 to 2.3 eV too high. Nine of the alloy channels weren't compared, SiGe among them. The channel's gap, which the barrier for electrons subtracts, is unchecked, as are the density, the permittivity and the bonds.", "properties": {}}, "caveats": ["By our own rule, a cell is partly crystallised if its cations' strongest Bragg peak is over half a perfect crystal's. Glassy ones have 0.15 to 0.4 of it, and some lie between.", "The hybrid's gaps of these glasses can miss those of real films by about 2 eV either way. Silica's is 9.9 eV against a measured 8.9 (Afanas'ev and Stesmans, 2000)."], "quench_ps": 14.7, "partly_crystallised": false, "density_g_cm3": 4.819, "optical_permittivity_zz": 3.359, "gap_ev": {"r2scan": 2.32, "hse06": 3.4, "dielectric_dependent_pbe0": 4.61, "dielectric_dependent_pbe0_with_vibrations": 4.327}, "cations": {"Al": {"anions_around": 4.636, "median_bond_angstrom": 1.822}, "Sn": {"anions_around": 5.5, "median_bond_angstrom": 2.052}}, "largest_force_left_ev_angstrom": 0.04, "structure_from_learned_potential": {"lattice_angstrom": [[11.536, 0.0, 0.0], [0.0, 11.536, 0.0], [0.0, 0.0, 11.536]], "sites_fractional": [["O", 0.188, 0.4511, 0.8021], ["O", 0.7837, 0.976, 0.657], ["O", 0.9586, 0.5671, 0.8443], ["O", 0.3659, 0.9607, 0.7143], ["O", 0.1325, 0.221, 0.1652], ["O", 0.3275, 0.2181, 0.8203], ["O", 0.3222, 0.5836, 0.9596], ["Sn", 0.5034, 0.7749, 0.2226], ["O", 0.4386, 0.6162, 0.1858], ["O", 0.6495, 0.2933, 0.7797], ["O", 0.7074, 0.0184, 0.1154], ["O", 0.5376, 0.0248, 0.9852], ["O", 0.3445, 0.2046, 0.411], ["O", 0.0971, 0.1619, 0.8099], ["Al", 0.2859, 0.8118, 0.7326], ["O", 0.8546, 0.6026, 0.2609], ["Sn", 0.7164, 0.1289, 0.7261], ["Al", 0.3151, 0.9788, 0.5479], ["O", 0.2436, 0.7651, 0.3303], ["Sn", 0.1379, 0.5942, 0.8961], ["O", 0.7669, 0.4153, 0.9257], ["Sn", 0.5556, 0.506, 0.2802], ["Sn", 0.5074, 0.1742, 0.467], ["Al", 0.3535, 0.5144, 0.1017], ["Sn", 0.7389, 0.4876, 0.5369], ["O", 0.0495, 0.4667, 0.3121], ["Al", 0.5095, 0.9099, 0.7474], ["O", 0.8269, 0.3379, 0.5344], ["O", 0.2914, 0.8226, 0.5745], ["Al", 0.4491, 0.449, 0.5677], ["Al", 0.1316, 0.8795, 0.3383], ["Al", 0.8737, 0.2338, 0.1461], ["O", 0.0449, 0.9949, 0.0005], ["O", 0.5964, 0.475, 0.6321], ["Sn", 0.2023, 0.533, 0.6373], ["O", 0.2898, 0.3968, 0.572], ["Al", 0.2892, 0.3612, 0.8714], ["O", 0.8734, 0.2034, 0.7438], ["O", 0.766, 0.8325, 0.485], ["O", 0.9635, 0.2018, 0.0221], ["Sn", 0.1527, 0.6066, 0.3198], ["O", 0.234, 0.9804, 0.4134], ["Al", 0.7356, 0.8351, 0.7001], ["O", 0.7729, 0.0408, 0.3743], ["O", 0.466, 0.7549, 0.4098], ["Al", 0.0477, 0.0855, 0.1204], ["O", 0.9126, 0.0873, 0.1986], ["O", 0.1181, 0.2153, 0.3929], ["O", 0.9171, 0.1443, 0.516], ["Sn", 0.4391, 0.5978, 0.8168], ["Al", 0.9129, 0.6011, 0.6894], ["O", 0.3031, 0.3593, 0.0241], ["Al", 0.7984, 0.9873, 0.2323], ["Al", 0.6711, 0.3679, 0.0372], ["O", 0.4652, 0.0059, 0.498], ["O", 0.3743, 0.8626, 0.152], ["O", 0.0452, 0.5887, 0.6214], ["O", 0.0706, 0.3261, 0.616], ["Sn", 0.9498, 0.1063, 0.8786], ["O", 0.2717, 0.0358, 0.9595], ["O", 0.0654, 0.4783, 0.0089], ["Al", 0.6494, 0.1357, 0.0236], ["Sn", 0.8726, 0.9807, 0.5072], ["O", 0.2192, 0.6728, 0.7615], ["O", 0.5441, 0.2625, 0.009], ["O", 0.4707, 0.2865, 0.5944], ["O", 0.8281, 0.8355, 0.2441], ["Sn", 0.7629, 0.7024, 0.1427], ["Al", 0.9375, 0.2623, 0.6149], ["O", 0.2385, 0.6018, 0.4727], ["O", 0.6096, 0.2306, 0.3452], ["O", 0.7444, 0.0843, 0.9024], ["O", 0.708, 0.4588, 0.3712], ["O", 0.4249, 0.4095, 0.8154], ["Sn", 0.4855, 0.2498, 0.7625], ["O", 0.8046, 0.4927, 0.7014], ["O", 0.8478, 0.6243, 0.5227], ["Al", 0.3237, 0.7302, 0.4577], ["O", 0.2454, 0.1044, 0.6143], ["Sn", 0.3888, 0.0038, 0.0682], ["O", 0.8435, 0.6114, 0.0202], ["O", 0.4703, 0.4824, 0.4227], ["Sn", 0.2363, 0.0679, 0.7934], ["O", 0.9403, 0.9467, 0.8133], ["O", 0.4252, 0.7758, 0.799], ["O", 0.1742, 0.8996, 0.7946], ["Sn", 0.5865, 0.8741, 0.4582], ["O", 0.4495, 0.4053, 0.1739], ["Sn", 0.684, 0.91, 0.9803], ["O", 0.6388, 0.669, 0.2733], ["O", 0.8503, 0.2975, 0.2893], ["Al", 0.9041, 0.4767, 0.9773], ["O", 0.8379, 0.7301, 0.7522], ["Sn", 0.8836, 0.7312, 0.3841], ["O", 0.6142, 0.7791, 0.0759], ["O", 0.9085, 0.3975, 0.1226], ["O", 0.6829, 0.4638, 0.1557], ["O", 0.8267, 0.8193, 0.9968], ["O", 0.5985, 0.5601, 0.8597], ["O", 0.7347, 0.241, 0.0905], ["O", 0.3866, 0.5728, 0.6498], ["O", 0.5905, 0.8412, 0.627], ["Al", 0.6837, 0.452, 0.7886], ["Al", 0.8914, 0.7089, 0.9061], ["Sn", 0.7698, 0.2162, 0.4174], ["Al", 0.8165, 0.4496, 0.252], ["O", 0.0455, 0.7441, 0.935], ["Al", 0.0573, 0.8902, 0.8926], ["O", 0.5483, 0.0797, 0.7485], ["O", 0.6689, 0.1549, 0.5551], ["Sn", 0.2295, 0.1253, 0.3007], ["O", 0.3712, 0.1473, 0.1689], ["O", 0.6434, 0.8702, 0.8211], ["O", 0.1337, 0.9957, 0.2227], ["Sn", 0.2019, 0.2546, 0.5336], ["Al", 0.415, 0.2802, 0.0974], ["O", 0.2225, 0.5188, 0.1824], ["O", 0.9957, 0.8826, 0.4415], ["Sn", 0.0935, 0.3924, 0.1609], ["O", 0.5901, 0.9129, 0.2934], ["O", 0.0394, 0.7369, 0.3018]]}, "structure_after_r2scan": {"lattice_angstrom": [[11.571, 0.017, 0.118], [0.017, 11.413, 0.234], [0.118, 0.234, 11.582]], "sites_fractional": [["O", 0.1843, 0.447, 0.8045], ["O", 0.7864, 0.9749, 0.6597], ["O", 0.9575, 0.5662, 0.8444], ["O", 0.3673, 0.9586, 0.7062], ["O", 0.1238, 0.2196, 0.1651], ["O", 0.3335, 0.2055, 0.8298], ["O", 0.3231, 0.5864, 0.9579], ["Sn", 0.5121, 0.7827, 0.2278], ["O", 0.4387, 0.6276, 0.1902], ["O", 0.6499, 0.2925, 0.7785], ["O", 0.7057, 0.0174, 0.1136], ["O", 0.5378, 0.0326, 0.9863], ["O", 0.345, 0.2078, 0.4054], ["O", 0.108, 0.1672, 0.8187], ["Al", 0.2855, 0.81, 0.7289], ["O", 0.8576, 0.6011, 0.2598], ["Sn", 0.7189, 0.1281, 0.7266], ["Al", 0.3163, 0.9795, 0.5443], ["O", 0.2456, 0.767, 0.3311], ["Sn", 0.1382, 0.5924, 0.8954], ["O", 0.7682, 0.4132, 0.9285], ["Sn", 0.5546, 0.5061, 0.278], ["Sn", 0.5055, 0.1797, 0.4665], ["Al", 0.3561, 0.534, 0.1039], ["Sn", 0.7381, 0.4876, 0.5365], ["O", 0.0555, 0.465, 0.3149], ["Al", 0.5079, 0.9074, 0.7487], ["O", 0.8279, 0.3385, 0.5338], ["O", 0.2916, 0.8215, 0.5716], ["Al", 0.447, 0.4501, 0.5646], ["Al", 0.133, 0.8798, 0.3411], ["Al", 0.87, 0.2324, 0.1485], ["O", 0.0531, 0.9952, 0.0035], ["O", 0.5915, 0.4786, 0.6244], ["Sn", 0.1997, 0.5302, 0.6382], ["O", 0.2896, 0.3949, 0.5761], ["Al", 0.2816, 0.3488, 0.8717], ["O", 0.8764, 0.2034, 0.7416], ["O", 0.7689, 0.8298, 0.4899], ["O", 0.9582, 0.2011, 0.0225], ["Sn", 0.1571, 0.6065, 0.3204], ["O", 0.2344, 0.9826, 0.4126], ["Al", 0.7324, 0.8333, 0.7014], ["O", 0.7698, 0.0412, 0.3833], ["O", 0.4695, 0.7615, 0.4112], ["Al", 0.0394, 0.0805, 0.1245], ["O", 0.9027, 0.0823, 0.2019], ["O", 0.1205, 0.2222, 0.3885], ["O", 0.9186, 0.1428, 0.5162], ["Sn", 0.4367, 0.5904, 0.811], ["Al", 0.9118, 0.5999, 0.69], ["O", 0.2916, 0.3503, 0.0219], ["Al", 0.7787, 0.9838, 0.2411], ["Al", 0.6678, 0.371, 0.0412], ["O", 0.4671, 0.0076, 0.4923], ["O", 0.384, 0.8836, 0.1778], ["O", 0.0446, 0.5907, 0.6213], ["O", 0.0718, 0.3258, 0.6101], ["Sn", 0.9551, 0.1124, 0.8797], ["O", 0.2865, 0.9863, 0.9418], ["O", 0.0638, 0.4803, 0.0115], ["Al", 0.6483, 0.1391, 0.0258], ["Sn", 0.8758, 0.9777, 0.5086], ["O", 0.2177, 0.6699, 0.758], ["O", 0.5445, 0.2694, 0.0101], ["O", 0.4688, 0.2857, 0.595], ["O", 0.829, 0.8344, 0.2446], ["Sn", 0.767, 0.7048, 0.1423], ["Al", 0.9395, 0.2616, 0.6094], ["O", 0.2397, 0.5993, 0.4723], ["O", 0.611, 0.2332, 0.344], ["O", 0.7431, 0.0863, 0.9026], ["O", 0.7057, 0.4562, 0.373], ["O", 0.4164, 0.4039, 0.8122], ["Sn", 0.487, 0.2477, 0.7626], ["O", 0.8013, 0.4926, 0.701], ["O", 0.8511, 0.6204, 0.5205], ["Al", 0.3254, 0.7303, 0.4573], ["O", 0.2449, 0.105, 0.6112], ["Sn", 0.3869, 0.0087, 0.0648], ["O", 0.8393, 0.6102, 0.0188], ["O", 0.4619, 0.4759, 0.4159], ["Sn", 0.2392, 0.0629, 0.7896], ["O", 0.9447, 0.9541, 0.8189], ["O", 0.4238, 0.7699, 0.7948], ["O", 0.1693, 0.8977, 0.7846], ["Sn", 0.5913, 0.8776, 0.4613], ["O", 0.4475, 0.4153, 0.1628], ["Sn", 0.687, 0.9158, 0.9769], ["O", 0.6408, 0.6674, 0.2745], ["O", 0.85, 0.2958, 0.2906], ["Al", 0.9034, 0.476, 0.9789], ["O", 0.8379, 0.7305, 0.7519], ["Sn", 0.8856, 0.7301, 0.3822], ["O", 0.6169, 0.7837, 0.0785], ["O", 0.9076, 0.3973, 0.1242], ["O", 0.6819, 0.465, 0.1572], ["O", 0.8286, 0.8207, 0.9946], ["O", 0.5928, 0.5491, 0.8611], ["O", 0.7311, 0.2415, 0.0957], ["O", 0.3846, 0.5734, 0.6451], ["O", 0.5913, 0.8411, 0.6297], ["Al", 0.6871, 0.4479, 0.7951], ["Al", 0.8921, 0.7098, 0.9041], ["Sn", 0.7683, 0.2175, 0.4215], ["Al", 0.8138, 0.449, 0.2522], ["O", 0.0452, 0.7421, 0.9344], ["Al", 0.061, 0.8921, 0.8959], ["O", 0.5497, 0.0768, 0.7492], ["O", 0.6661, 0.1592, 0.5587], ["Sn", 0.2275, 0.1273, 0.2973], ["O", 0.3642, 0.1513, 0.1621], ["O", 0.6409, 0.8671, 0.8238], ["O", 0.131, 0.9966, 0.2258], ["Sn", 0.204, 0.2572, 0.5265], ["Al", 0.4112, 0.2887, 0.0922], ["O", 0.2217, 0.5274, 0.178], ["O", 0.9978, 0.8808, 0.4416], ["Sn", 0.0938, 0.3942, 0.1638], ["O", 0.612, 0.9147, 0.2958], ["O", 0.0424, 0.7363, 0.3036]]}, "run_times": ["r²SCAN and HSE06 on the channel's crystal in our DFT code (8 atoms): 9 s on 16 vCPUs (AMD EPYC).", "melt, quench and vibrations of the glass with PET-MAD, 6 runs (121 atoms): 2,527 to 3,013 s each on 4 vCPUs (AMD EPYC).", "r²SCAN relaxation of the glass in our DFT code, 6 runs (121 atoms): 102 to 208 s each on 16 vCPUs (AMD EPYC, Intel Xeon).", "levels of the glass in our DFT code, once with HSE06 and twice with dielectric-dependent PBE0, 6 runs (121 atoms): 276 to 430 s each on 16 vCPUs (AMD EPYC, Intel Xeon).", "melt and quench of the insulator on the channel with PET-MAD, 10 runs (238 atoms): 495 to 1,336 s each on 16 vCPUs (AMD EPYC, Intel Xeon).", "r²SCAN relaxation of the stack in our DFT code, 10 runs (238 atoms): 74 to 360 s each on 16 vCPUs (AMD EPYC, Intel Xeon)."]}